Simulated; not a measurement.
{"formula": "BaY2S4", "space_group": "Pnma", "property": "spin–orbit splittings at the band edges", "method": {"name": "r²SCAN with spin–orbit coupling", "program": "dft", "known_error": "In our tests on 11 semiconductors with no atom heavier than tellurium, r²SCAN's split-off energies were typically 5% under the measured ones (in Carrier and Wei, arXiv:cond-mat/0403409), while its gaps are usually too narrow, and its spin splittings have had only one test against measurement (Sakano et al., arXiv:1205.3005)."}, "notes": ["The bands, and so the gap, were made self-consistent with spin–orbit coupling, with no atom moved.", "The crystal has an inversion, which with time reversal keeps every level twofold, so no band's spins are split.", "The remaining notes are on the crystal's structure and ground state.", "The gap in r²SCAN+rVV10 is typically 20 to 30% too narrow, by our tests."], "structure": {"cell": {"a": 12.217, "b": 4.031, "c": 14.492}, "sites": [["Ba", "4c", 0.2424, 0.25, 0.1618], ["Y", "4c", 0.0678, 0.25, 0.3916], ["Y", "4c", 0.0788, 0.25, 0.8984], ["S", "4c", 0.0818, 0.25, 0.5774], ["S", "4c", 0.2925, 0.25, 0.8358], ["S", "4c", 0.3748, 0.25, 0.5234], ["S", "4c", 0.478, 0.25, 0.283]], "relaxed_in": "r²SCAN+rVV10", "starting_structure": "a calculated one from the Materials Project"}, "values": {"r²SCAN_gap_without_the_coupling_eV": 2.13, "r²SCAN_gap_with_the_coupling_eV": 2.12, "valence_top_at": "Γ", "conduction_bottom_at": "Γ", "valence_spin_splitting_meV": 0, "valence_spin_splitting_coefficient_α_eV_Å": 0, "conduction_spin_splitting_meV": 0, "conduction_spin_splitting_coefficient_α_eV_Å": 0}, "ground_state": {"method": "r²SCAN+rVV10", "program": "dft", "energy_above_hull_meV_per_atom": 0, "magnetic_order": "none"}, "notes_on_the_results": {"notes": ["Without the coupling, neither edge is a threefold level that lies clear of the other bands, so no split-off energy is given."]}, "run_times": {"this_property": ["r²SCAN single point (28 atoms, 12 k-points): 11 s on 4 vCPUs (AMD EPYC).", "r²SCAN single point (28 atoms, 81 k-points): 13 s on 16 vCPUs (AMD EPYC).", "r²SCAN single point with band energies (28 atoms, 12 k-points, bands at 45 k-points): 17 s on 16 vCPUs (AMD EPYC).", "r²SCAN single point with band energies (28 atoms, 12 k-points, bands at 4 k-points): 12 s on 4 vCPUs (AMD EPYC).", "r²SCAN+SOC single point with band energies (28 atoms, 12 k-points, with a search for the band edges over many further k-points): 49 s on 16 vCPUs (AMD EPYC).", "Together these used 23 vCPU-minutes."]}}